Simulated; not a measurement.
{"formula": "HfTaAl6", "space_group": "P4/mmm", "property": "optical response and colour of a metal", "method": {"name": "r²SCAN", "program": "dft", "known_error": "In our tests on 21 metals, its reflectance near 633 nm missed the measured one by 4 percentage points in the median, but by 19 to 28 in copper, TiN and AuAl₂, and in an earlier test by 38 in VN."}, "notes": ["The spectrum is that of independent particles, without local fields or spin–orbit coupling. The free electrons' damping isn't calculated, but taken as 0.1 eV. The transitions between bands are smeared by 0.1 eV, and their lifetimes, which would smooth peaks and dips, are left out.", "A reflectance is a flat surface's at normal incidence, and the colour is that of its mirror reflection in daylight. They and ε are means over polarisations. The film is free-standing and has that mean ε, and the sunlight is AM1.5G. The sphere is far smaller than the wavelength, and a value for a range is a mean over photon energy.", "The lowest plasmon is taken as the first energy at which ε₁ rises through zero with an ε₂ under 2, or under 5 if that zero is sharp. The strongest peak of energy loss can lie far higher. Over 8 eV ε₁ often grazes zero, so the plasmon can be many eV wide, and another zero could have counted. Its energy hasn't been tested against measurement."], "structure": {"cell": {"a": 3.872, "c": 8.702}, "sites": [["Hf", "1a", 0, 0, 0], ["Ta", "1d", 0.5, 0.5, 0.5], ["Al", "1b", 0, 0, 0.5], ["Al", "1c", 0.5, 0.5, 0], ["Al", "4i", 0, 0.5, 0.2552]], "relaxed_in": "r²SCAN", "starting_structure": "a calculated one, made by putting other elements into a structure from the Materials Project or the Crystallography Open Database and relaxing it with the learned potential PET-OMat"}, "values": {"unscreened_plasma_energy_of_free_electrons_eV": 3.14, "least_unscreened_plasma_energy_over_polarisations_eV": 2.7, "polarisation_of_plasmon_and_onset": "across c", "lowest_plasmon_eV": 17.38, "interband_onset_eV": null, "reflectance_percent": {"450 nm": 57, "550 nm": 52, "633 nm": 51, "650 nm": 51}, "permittivity_at_633_nm": {"ε1": 17, "ε2": 25}, "interband_ε2": {"0.5 eV": 37, "0.75 eV": 24, "1 eV": 19, "1.25 eV": 17, "1.5 eV": 21, "2 eV": 25, "3 eV": 29, "5 eV": 13}, "colour_CIELAB": {"L*": 77, "a*": 0, "b*": -5, "C*": 5}, "sunlight_absorbed_by_an_opaque_piece_percent": 47, "daylight_through_a_10_nm_film_percent": 16, "width_of_hyperbolic_range_eV": 0.0, "absorption_of_a_small_sphere_in_water_um2_per_um3": {"400 to 700 nm": 6.9, "700 to 1350 nm": 3.7}, "mean_interband_ε2_from_800_to_2500_nm": 22}, "ground_state": {"method": "r²SCAN", "program": "dft", "energy_above_hull_meV_per_atom": 8, "magnetic_order": "none"}, "notes_on_the_results": {"notes": ["The free electrons' plasma energy is 3.14 eV (3.3 across c and 2.7 along c). The plasmon is given for light polarised across c, where the crystal conducts best. That polarisation's ε₁ first rises through zero at 0.63 eV, but with an ε₂ of 30 that is too damped to count as a plasmon. The lowest zero that is sharp, or has little loss, is the plasmon at 17.38 eV.", "Up to 8 eV, the mean ε₂ of the transitions between bands has a local peak of 29 at 3.0 eV. For light polarised across c, the ε₂ of the transitions between bands is already over 1 at 0.3 eV, the lowest energy that is looked at, so no onset is given. A clear window, in which it stays under 1 just above the plasmon, is looked for only where the plasmon lies under 5 eV.", "At 633 nm, by axis, ε is 13 + 17i across c and 23 + 40i along c. Depending on the polarisation, it reflects 46% across c and 60% along c, a contrast of 14 points.", "The absorption of a small sphere of it in water has no strong, clear peak between 0.5 and 5 eV, but rises to 40 μm² per μm³ by 5 eV. The sphere's plasmon needs ε₁ near −3.5 and a small ε₂.", "From 2.51 eV to 3.34 eV, ε₁ is negative for one polarisation and positive for another, and that is the widest of several such stretches. But to count as hyperbolic it has to be larger in size than ε₂ in both, and no such range is 0.05 eV wide. Within that stretch it comes nearest at 3.02 eV, where ε is 8.7 + 32i across c and −7.0 + 25i along c."]}, "run_times": {"this_property": ["r²SCAN single point with independent-particle optics (8 atoms, 486 k-points, 79 bands, k·p interpolation between the k-points): 45 s on 4 vCPUs (AMD EPYC)."]}}